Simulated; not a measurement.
{"what": "Modifying a surface, as before an etch: added Cl, on bare RuAl(110)", "coverage": "16 Cl atoms in the cell, which is 16.0 per nm², or 2 for each (1×1) cell of the unreconstructed face", "series": "The coverage changes, through 1, 4, 8, 12 and 16 in the cell.", "method": "Plane-wave PAW DFT in our DFT code, with a smooth cutoff centred on 570 eV, a Γ-centred 3×3 mesh, a dipole correction, and Gaussian smearing of 0.2 eV, extrapolated to zero. Slabs and gases were relaxed in r²SCAN+rVV10. RPBE and rev-vdW-DF2 are single points on the r²SCAN+rVV10 structures and lattice, and of those only rev-vdW-DF2 has dispersion. The cell keeps the untreated lattice, so a modified layer can be strained. Energies have no zero-point, thermal or spin–orbit terms, and none is a barrier. Each slab's energy had a search for lower electronic states, spin-polarised ones included. Each gas is the lowest of a few shapes, in each functional's own lowest spin, which needn't be the measured ground state.", "starting_surface": "Al₃₂Ru₃₂, over 100.2 Å². The slab was cut from the bulk crystal, with 4 atomic layers. The lowest 2 are held at the bulk's places. In r²SCAN+rVV10 this slab is slightly lower with weak magnetic moments, which may be an artefact of the functional.", "search": "Basin hopping with short anneals, on the learned potentials PET-MAD-XS and PET-MAD-S (1.6), which have no spin, tried 27,176 structures, with the added atoms on the surface, in its bonds and beneath it. From the lowest, 400 more were tried on another learned potential. In at least one round the lowest there didn't count, as part of its layer had come off or stood too high. The lowest structures at a neighbouring coverage (after a further search) and with other added elements were also tried here, first on a learned potential. The structure shown was missed by this coverage's own search, and found by a further search from a neighbouring coverage's lowest. The surface's own atoms could move, but none was added or lost. A structure didn't count if a molecule had come off, if two like added atoms had bonded, if one lay among the held atoms, or if it stood over 6 Å above the starting top. DFT calculated 24 of them and relaxed 14, with PET-MAD-S choosing the optimiser's steps. The lowest in this cell needn't be the real surface's form, nor one that it can reach.", "known_errors": "This kind's check against measurements passed for structures, and missed for energies and levels. In r²SCAN+rVV10, 25 bond lengths of adatoms on metals, Si and Ge were off by a mean 1.3% (0.03 Å), and the commonest site was right in all 30 layers, though for I on Ni(100) the lowest structure was a rebuilt one, and not the measured overlayer. It overbound H, O, Cl and I on metals by a mean 12% of the bond to the free atom (0.41 eV in 14 cases, against a mark of 8%), and by 28% in the four with a halogen. On those 14, rev-vdW-DF2 erred by 12% and RPBE by 5%. They take the lowest calculated coverage, which can be below the measured one. In r²SCAN+rVV10, eight changes of a work function, ionisation energy or electron affinity were off by a mean 38% (0.51 eV, against a mark of 25%), and 11 of 12 measured signs were right. The largest error was 87% (2.6 eV), for O on diamond, where the search found a rebuilt layer that the real surface needn't have. Against nine measured enthalpies of reactions among main-group gases, the bare electronic energies were off by a mean 2% (0.16 eV) in r²SCAN+rVV10, 8% in RPBE, 5% in rev-vdW-DF2 and 2% in HSE06. Against four of tungsten's fluorides, which also lack spin–orbit coupling, r²SCAN+rVV10 overbound by a mean 7% (0.9 eV). Removal energies haven't been checked against measurements, and aren't etch rates. They can jump by several eV between coverages, with how well the hole heals. Of about 1,600 whose remaining atoms another calculation also reached, a fifth were over 10% lower with the rest in its lowest known form. RPBE's removal energies can be far below the others'. In one test each on Si, TiN and HfO₂, relaxing the slabs in RPBE at its own volume raised them by 1, 5 and 19% (up to 0.65 eV), which closed under a fifth of that difference. A second search, twice as hard and from another seed, ended over 0.05 eV a cell above or below the first in 3 of 78 plain overlayers, and in 33 of 76 rebuilt layers. Those 33 differed by a median 3% of the mean reaction energy (0.04 eV), and four by over 10%. On the same structures and one k-point, VASP differed from our DFT code by a mean 0.7% in both 173 reaction energies (0.01 eV) and 100 removal energies (0.03 eV). Lower structures can still have been missed. A rebuilt layer's shift of levels depends on the structure that its search ended in, which all the methods share. In 76 such layers a second search moved it by a mean 22% (0.24 eV) in r²SCAN+rVV10, and by up to 2 eV, with a change of sign. It moved 78 plain overlayers' shifts by a mean 4%, and seven of those by 0.05 to 0.5 eV.", "doubts": ["Some of these results are doubtful; see the notes after them."], "lowest_structure_in_r²SCAN+rVV10": "Back bonds broken in the cell: 33. Added atoms that lie beneath a neighbour: 5. Atoms other than H, N, O, S and halogens that lie over 1.2 Å from the starting places that they best match: 4 Al (up to 5.6 Å; 4 lifted by over 1.5 Å, and at most 4.7) and 4 Ru (up to 2.5 Å). With so many moved, another matching of the atoms could give far fewer broken and new bonds. New bonds among the surface's own atoms: 15 Ru–Ru.", "reaction_energies_eV (negative is downhill)": [{"reaction": "1/2 Cl₂(g) → Cl(surface)", "mean_from_the_starting_surface": {"r²SCAN+rVV10": -2.01, "RPBE": -1.44, "rev-vdW-DF2": -1.83}, "methods_on_its_sign": "they agree", "mean_from_12_to_16_in_the_cell": {"r²SCAN+rVV10": -1.54, "RPBE": -1.29, "rev-vdW-DF2": -1.38}}, {"reaction": "Cl(g) → Cl(surface)", "mean_from_the_starting_surface": {"r²SCAN+rVV10": -3.32, "RPBE": -2.73, "rev-vdW-DF2": -3.25}, "methods_on_its_sign": "they agree"}, {"reaction": "HCl(g) → Cl(surface) + 1/2 H₂(g)", "mean_from_the_starting_surface": {"r²SCAN+rVV10": -1.05, "RPBE": -0.53, "rev-vdW-DF2": -0.97}, "methods_on_its_sign": "they agree"}], "taking_off_an_atom": {"about": "The energy to take one atom of the surface into the gas, alone or with ligands from within 5 Å. PET-MAD-S ranked up to 12 unlike atoms that have enough within that reach, mostly with only their own and the nearest others, and DFT relaxed what the easiest of those left behind. That had no further search, so each value is an upper bound on its reaction's energy in this cell. A lone atom was taken from a modified site. Bonds and moves are net changes, since a like atom can drop into the hole. Only these products were tried.", "from_this_surface": [{"leaves_as": "Ru(g)", "its_unpaired_electrons_in_r²SCAN+rVV10": 4, "energy_eV": {"RPBE": 6.53, "rev-vdW-DF2": 7.86}, "methods_on_the_sign": "they agree", "bonds_cut": {"Ru–Ru": 4, "Al–Ru": 1, "Ru–Cl": 1}, "atoms_tried": 7, "largest_move_of_the_rest_Å": 0.39, "doubts": ["Some of these results are doubtful; see the notes after them."], "notes_on_the_results": {"doubts": ["It's magnetic in r²SCAN+rVV10 (7.2 μB over all atoms) but hardly or not at all in RPBE, so that may be r²SCAN's known excess of magnetism."]}}, {"leaves_as": "RuCl₄(g)", "its_unpaired_electrons_in_r²SCAN+rVV10": 4, "energy_eV": {"RPBE": 4.04, "rev-vdW-DF2": 6.14}, "methods_on_the_sign": "they agree", "bonds_cut": {"Ru–Ru": 4, "Ru–Cl": 3, "Al–Cl": 5}, "net_bonds_gained_by_the_rest": {"Al–Ru": 2, "Al–Cl": 1, "Ru–Cl": -2}, "its_ligands": "It had 2 of its 4 ligands, but by the net change it left 2 of those behind, and took 4 from other atoms.", "atoms_tried": 8, "largest_move_of_the_rest_Å": 2.4, "doubts": ["Some of these results are doubtful; see the notes after them."], "with_the_rest_in_its_lowest_known_form": {"about": "Another calculation reached a lower structure of the remaining atoms, by taking Ru off the surface with added Cl (12 in the cell), in another structure of that surface. Getting there from this one may take several hops, which weren't calculated, or only another order of the spins.", "energy_eV": {"r²SCAN+rVV10": 4.22, "RPBE": 3.09, "rev-vdW-DF2": 4.57}}, "notes_on_the_results": {"doubts": ["It's magnetic in r²SCAN+rVV10 (6.0 μB over all atoms) but hardly or not at all in RPBE, so that may be r²SCAN's known excess of magnetism."]}}, {"leaves_as": "AlCl₃(g)", "its_unpaired_electrons_in_r²SCAN+rVV10": 0, "energy_eV": {"RPBE": -0.42, "rev-vdW-DF2": 0.76}, "methods_on_the_sign": "they disagree, though the two with dispersion agree", "bonds_cut": {"Al–Cl": 2}, "net_bonds_gained_by_the_rest": {"Al–Cl": 1, "Al–Ru": -1, "Ru–Cl": -1}, "its_ligands": "It had 3 of its 3 ligands already.", "atoms_tried": 4, "largest_move_of_the_rest_Å": 1.35, "doubts": ["Some of these results are doubtful; see the notes after them."], "notes_on_the_results": {"doubts": ["It's magnetic in r²SCAN+rVV10 (7.1 μB over all atoms) but hardly or not at all in RPBE, so that may be r²SCAN's known excess of magnetism."]}}], "from_the_starting_surface": [{"leaves_as": "Ru(g)", "its_unpaired_electrons_in_r²SCAN+rVV10": 4, "energy_eV": {"r²SCAN+rVV10": 7.37, "RPBE": 6.73, "rev-vdW-DF2": 7.73}, "methods_on_the_sign": "they agree", "bonds_cut": {"Al–Ru": 6}, "atoms_tried": 1, "largest_move_of_the_rest_Å": 0.07, "doubts": ["Some of these results are doubtful; see the notes after them."], "notes_on_the_results": {"doubts": ["It's magnetic in r²SCAN+rVV10 (4.3 μB over all atoms) but hardly or not at all in RPBE, so that may be r²SCAN's known excess of magnetism."]}}]}, "the_modified_layer": {"about": "All in r²SCAN+rVV10, as means over each group. For the surface's own atoms, two numbers are the values before and after the modification. Bonds are judged by distance. A back bond joins two of the starting surface's atoms, other than H and terminal groups, and counts as broken once it's 25% longer or another atom has gone into it. ICOHP (more negative for a stronger covalent bond, and not a bond energy) and the bond order ICOBI come from our DFT code's own, still provisional projection, and compare only between bonds of the same elements. Bader's charges are left out where their basins are in doubt. Löwdin's depend on the projection, and show only trends.", "added_atoms": [{"atoms": "5 Cl, bonded to 1 Al", "height_over_those_Å": 0.85, "Bader_charge_e": -0.81, "Löwdin_charge_e": -0.28, "Cl–Al": {"length_Å": 2.082, "ICOHP_eV": -7.26, "ICOBI": 0.91}}, {"atoms": "4 Cl, bonded to 1 Al and 1 Ru", "height_over_those_Å": 1.36, "Bader_charge_e": -0.73, "Löwdin_charge_e": -0.2, "Cl–Ru": {"length_Å": 2.54, "range_Å": [2.51, 2.56], "ICOHP_eV": -1.6, "ICOBI": 0.25}, "Cl–Al": {"length_Å": 2.226, "range_Å": [2.16, 2.27], "ICOHP_eV": -5.48, "ICOBI": 0.63}}, {"atoms": "3 Cl, bonded to 1 Al and 1 Ru, with at least one of those over 0.6 Å above it", "height_over_those_Å": 0.3, "Bader_charge_e": -0.77, "Löwdin_charge_e": -0.19, "Cl–Ru": {"length_Å": 2.506, "range_Å": [2.41, 2.68], "ICOHP_eV": -1.8, "ICOBI": 0.25}, "Cl–Al": {"length_Å": 2.251, "range_Å": [2.2, 2.33], "ICOHP_eV": -5.14, "ICOBI": 0.59}}, {"atoms": "2 Cl, bonded to 2 Al", "height_over_those_Å": 0.99, "Bader_charge_e": -0.84, "Löwdin_charge_e": -0.14, "Cl–Al": {"length_Å": 2.275, "range_Å": [2.24, 2.32], "ICOHP_eV": -4.81, "ICOBI": 0.56}}, {"atoms": "1 Cl, bonded to 2 Al, with at least one of those over 0.6 Å above it", "height_over_those_Å": 0.57, "Löwdin_charge_e": -0.16, "Cl–Al": {"length_Å": 2.311, "range_Å": [2.28, 2.34], "ICOHP_eV": -4.72, "ICOBI": 0.53}}, {"atoms": "1 Cl, bonded to 1 Al and 3 Ru, with at least one of those over 0.6 Å above it", "height_over_those_Å": 1.11, "Bader_charge_e": -0.74, "Löwdin_charge_e": -0.27, "Cl–Al": {"length_Å": 2.266, "ICOHP_eV": -4.99, "ICOBI": 0.55}, "Cl–Ru": {"length_Å": 2.738, "range_Å": [2.61, 2.84], "ICOHP_eV": -0.89, "ICOBI": 0.12}}], "lowest_and_highest_added_atom_over_the_starting_top_Å": [1.22, 5.39], "mean_distance_to_the_nearest_like_added_atom_Å": {"Cl": 3.28}, "the_surface's_atoms": [{"atoms": "3 Al, bonded to 1 Cl of the added atoms", "rise_Å": -0.06, "Bader_charge_e": [1.72, 1.93], "change_of_Löwdin_charge_e": 0.2, "back_bonds_an_atom": {"before": 6.0, "kept": 4.0, "broken": 2.0}, "kept_back_bonds": {"to": "Ru", "length_Å": [2.572, 2.563], "ICOHP_eV": [-1.8, -1.85], "ICOBI": [0.322, 0.35]}}, {"atoms": "1 lifted Al, bonded to 3 Cl of the added atoms", "rise_Å": 2.09, "Bader_charge_e": [1.72, 2.3], "change_of_Löwdin_charge_e": 0.49, "back_bonds_an_atom": {"before": 6.0, "kept": 3.0, "broken": 3.0}, "kept_back_bonds": {"to": "Ru", "length_Å": [2.578, 2.637], "ICOHP_eV": [-2.08, -1.87], "ICOBI": [0.394, 0.312]}}, {"atoms": "2 lifted Al, bonded to 4 Cl of the added atoms", "rise_Å": 4.57, "Bader_charge_e": [1.72, 2.46], "change_of_Löwdin_charge_e": 0.95, "back_bonds_an_atom": {"before": 6.0, "kept": 0.0, "broken": 6.0}}, {"atoms": "1 lifted Al, bonded to 5 Cl of the added atoms", "rise_Å": 3.16, "Bader_charge_e": [1.72, 2.47], "change_of_Löwdin_charge_e": 0.87, "back_bonds_an_atom": {"before": 6.0, "kept": 0.0, "broken": 6.0}}, {"atoms": "6 Ru, bonded to 1 Cl of the added atoms", "rise_Å": -0.01, "Bader_charge_e": [-1.83, -0.75], "change_of_Löwdin_charge_e": 0.1, "size_of_the_Hirshfeld_moment_μB": [0.3, 0.26], "back_bonds_an_atom": {"before": 6.0, "kept": 3.5, "broken": 2.5, "new": {"Ru": 3.2}}, "kept_back_bonds": {"to": "Al", "length_Å": [2.577, 2.631], "ICOHP_eV": [-1.89, -1.74], "ICOBI": [0.356, 0.317]}}, {"atoms": "2 Ru, bonded to 2 Cl of the added atoms", "rise_Å": 0.07, "Bader_charge_e": [-1.83, 0.14], "change_of_Löwdin_charge_e": 0.17, "size_of_the_Hirshfeld_moment_μB": [0.3, 0.68], "back_bonds_an_atom": {"before": 6.0, "kept": 1.0, "broken": 5.0, "new": {"Ru": 4.0}}, "kept_back_bonds": {"to": "Al", "length_Å": [2.576, 2.869], "ICOHP_eV": [-1.68, -1.36], "ICOBI": [0.314, 0.276]}}], "broken_back_bonds_in_the_cell": 33, "the_cell's_net_and_summed_absolute_moments_μB": {"before": [0.01, 6.2], "after": [3.95, 6.6]}}, "levels_eV": {"work_function_before_and_after": {"r²SCAN+rVV10": [4.83, 6.02], "RPBE": [4.58, 5.82], "rev-vdW-DF2": [4.93, 6.07]}, "its_change": {"RPBE": 1.24, "rev-vdW-DF2": 1.14}}, "other_structures": {"others_that_r²SCAN+rVV10_relaxed_to_within_0.01_to_0.2_eV_a_cell": 1, "some_with_other_sites_or_bonds (which needn't be the next lowest)": [{"r²SCAN+rVV10_energy_above_this_one_eV_a_cell": 1.33, "added_atoms": "6 Cl bonded to 1 Al; 6 Cl bonded to 1 Al and 2 Ru; 2 Cl bonded to 1 Al and 1 Ru, with at least one of those over 0.6 Å above it; 1 Cl bonded to 2 Al and 2 Ru; 1 Cl bonded to 2 Ru. Broken bonds of the surface's own: 12. New ones: 2."}]}, "structure": {"about": "Relaxed in r²SCAN+rVV10, in Cartesian Å, and without its 32 deepest atoms.", "cell": [[11.907, 0.0, 0.0], [-5.954, 8.42, 0.0], [0.0, 0.0, 26.0]], "added": ["Cl 7.70 0.60 13.69", "Cl 5.20 8.39 13.54", "Cl 2.99 5.65 13.49", "Cl 1.65 2.38 13.44", "Cl 6.54 4.81 13.34", "Cl -1.79 3.41 13.16", "Cl 4.89 2.26 12.20", "Cl 2.67 0.15 10.81", "Cl 3.40 7.68 10.75", "Cl 0.05 7.74 10.74", "Cl 7.78 2.54 10.70", "Cl -0.22 1.68 10.54", "Cl 7.32 5.80 10.42", "Cl 4.64 4.33 9.80", "Cl 1.52 4.58 9.62", "Cl -1.69 4.56 9.51"], "others": ["Al 3.13 7.66 12.93", "Al -0.29 2.04 12.77", "Al 6.26 3.97 11.44", "Al 4.62 1.00 10.38", "Ru -1.52 2.33 8.37", "Ru 1.47 2.36 8.36", "Ru 7.45 2.21 8.34", "Ru 4.53 2.40 8.32", "Ru 5.99 0.11 8.30", "Ru 2.94 0.22 8.29", "Al -4.48 6.52 8.26", "Ru 8.98 0.15 8.25", "Al 1.50 6.35 8.20", "Ru -0.02 0.22 8.20", "Al -1.52 6.40 8.19", "Al 4.51 6.45 8.17", "Ru 2.97 2.11 6.29", "Ru 8.94 2.09 6.27", "Ru 5.96 2.07 6.27", "Ru -0.02 2.12 6.27", "Ru 5.98 6.29 6.24", "Ru -3.00 6.30 6.24", "Ru 2.99 6.28 6.23", "Ru 0.00 6.29 6.23", "Al -1.49 8.40 6.21", "Al 7.44 4.19 6.20", "Al -1.50 4.21 6.19", "Al 1.51 8.39 6.18", "Al 1.48 4.21 6.17", "Al 1.48 0.01 6.17", "Al 4.47 4.22 6.17", "Al 4.47 8.40 6.15"]}, "notes_on_the_results": {"doubts": ["It's magnetic in r²SCAN+rVV10 (6.6 μB over all atoms) but hardly or not at all in RPBE, so that may be r²SCAN's known excess of magnetism.", "Of the starting surface: It's magnetic in r²SCAN+rVV10 (6.2 μB over all atoms) but hardly or not at all in RPBE, so that may be r²SCAN's known excess of magnetism."]}, "run_times": ["r²SCAN+rVV10 relaxation of the starting surface in our DFT code, with other functionals' single points (64 atoms): 1,956 s on 16 vCPUs (AMD EPYC).", "r²SCAN+rVV10 relaxations of a gas in our DFT code, with other functionals' single points, 7 runs (1 to 5 atoms): 29 to 2,336 s each on 8 vCPUs (AMD EPYC).", "relaxations with the treatment undone, on the learned potential PET-MAD-S (1.6): 16 s on 32 vCPUs (AMD EPYC 9755).", "r²SCAN+rVV10 relaxations of the surfaces that products leave behind, in our DFT code, with other functionals' single points, 2 runs (63 to 76 atoms): 566 to 8,026 s each on 32 vCPUs (AMD EPYC, AMD EPYC 9755).", "basin hopping on the learned potentials PET-MAD-XS and PET-MAD-S (1.6), 3 runs (80 atoms): 2,190 to 2,845 s each on 16 vCPUs (Intel Xeon).", "random changes to structures, with no calculation, 2 runs: 4 to 6 s each on 4 vCPUs (AMD EPYC, Intel Xeon).", "relaxations with a learned potential, and not DFT, 5 runs (80 atoms): 1 to 37 s each on one shared H100.", "r²SCAN+rVV10 relaxations of a coverage's candidates in our DFT code, with other functionals' single points, 2 runs (80 atoms): 4,661 to 13,934 s each on 32 vCPUs (AMD EPYC 9755, Intel Xeon 6975P-C)."]}